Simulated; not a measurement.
{"formula": "CaMg6Ni6", "space_group": "Immm", "property": "orbital make-up of the electronic states", "method": {"name": "r²SCAN, with Löwdin's projections of the states", "program": "our DFT code", "known_error": "In our tests on 61 crystals, our DFT code and VASP agreed within 0.05 eV on a centre and 1 point on a share nine times in ten, but another choice of orbitals often changes a share by 10 to 60% of itself, and typically moves a centre by 0.1 eV, or by 0.3 for an early metal's d and 0.7 for a metal's p."}, "notes": ["Our DFT code projects the states on free atoms' orbitals, made orthogonal by Löwdin's method, and our own script averages over energy, so counts and shares are approximate.", "A shell's centre is the mean energy of the middle 80% of its filled states, over all its element's atoms, and its marks are the means around their 10% and 90% points. Its count includes its share of the bonds, so a formally empty shell has one too.", "Energies are from the Fermi level, and states are counted down to −12 eV. A shell may have gaps between its marks, so its centre is a mean and needn't be a level. Weight in a distant band can pull a mark far out, and the centre too.", "Densities of states are of both spins, and are converged to about 5%, except beside narrow peaks and in dips. Those at the Fermi level are averaged over about 0.1 eV, so beside a steep edge they take in its tail.", "The empty d shell of Ca is projected on for the shares, and not for the counts.", "The d shell of Ca is wide enough to take in part of the neighbours' states, so its weight at the Fermi level can be too high."], "caution": "Some of these results are doubtful; see the notes after them.", "structure": {"cell": {"a": 5.106, "b": 8.757, "c": 8.93}, "sites": [["Ca", "2a", 0, 0, 0], ["Mg", "4g", 0, 0.3323, 0], ["Mg", "4i", 0, 0, 0.3464], ["Mg", "4j", 0.5, 0, 0.187], ["Ni", "4h", 0, 0.2632, 0.5], ["Ni", "8k", 0.25, 0.25, 0.25]], "relaxed_in": "r²SCAN", "starting_structure": "a calculated one from the Alexandria database"}, "values": {"filled_shells": {"Ni 3d": {"electrons_per_atom": 9.1, "centre_eV": -1.52, "lower_mark_eV": -2.6, "upper_mark_eV": -0.6}}, "states_at_the_fermi_level_per_eV_per_atom": 0.57, "mean_states_per_eV_per_atom_in_ranges_from_the_fermi_level": {"−1.5 to 0 eV": 1.55, "−0.3 to 0 eV": 0.69, "0 to 0.3 eV": 0.48, "0 to 1.5 eV": 0.44}, "shares_at_the_fermi_level_percent": {"Ni 3d": 52, "Ca 3d": 6, "the rest": 42}, "states_at_the_fermi_level_per_eV_per_atom_of_its_element": {"Ca 3d": 0.45, "Ni 3d": 0.64}}, "ground_state": {"method": "r²SCAN", "program": "our DFT code", "energy_above_hull_meV_per_atom": 56, "magnetic_order": "none"}, "notes_on_the_results": {"notes": ["Within 1.5 eV of the Fermi level the density of states, per eV and atom and averaged over about 0.1 eV, is highest (2.59) at −0.65 eV. It stays above half of that from −0.93 to −0.48 eV. Within 1.5 eV of the Fermi level it is lowest (0.39) at +1.35 eV.", "The rest of the states lies in shells that aren't named, such as most elements' outer s, or in no orbital, as between the atoms. At the Fermi level it is so large that the named shells are a poor description. Most metals' empty p shells aren't projected on, so their neighbours' counts and shares take in part of that weight."]}, "run_times": {"this_property": ["Our DFT code, r²SCAN single point with density of states, 2 runs (13 atoms, 8×8×8 k-mesh, 15×15×15 k-mesh for the density of states): 52 to 69 s each on 16 vCPUs.", "Of these, the runs added for the analysis of the shells (methods run: r²SCAN) used 14 vCPU-minutes.", "Of these, the runs added for the analysis of the Fermi level (methods run: r²SCAN) used 18 vCPU-minutes.", "A calculation may also rest on runs that weren't added for it."]}}